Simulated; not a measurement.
{"formula": "MgTiN2", "space_group": "I4_1/amd", "property": "surface energy and band edges", "of": {"face": "(0 0 1)", "termination": "N, with MgTi at 0.11 Å beneath it as cut"}, "method": {"name": "r²SCAN on a slab, with HSE06 for the band edges that are marked so", "program": "dft", "known_error": "In our tests on ten faces, ionisation energies were on average 0.4 eV off in HSE06 and 0.8 in r²SCAN, and up to 1.1 and 1.7 too low (MgO), and seven faces' affinities 0.3 and 0.4 eV off on average, and up to 0.9 and 1.2; the surface energy is untested."}, "notes": ["Those differ slightly, which adds to the error of any difference between the runs, and can by itself fail a check.", "The cut breaks 11.1 Mg–N (2.26 Å) and 11.1 Ti–N (2.05 Å) bonds per nm², for the two new faces together.", "The slab is bare and stoichiometric. A learned potential (PET-OMat) chose its cut and starting positions, from which r²SCAN relaxed it, with its middle held. A reconstruction may have been missed."], "caution": "Some of these results are doubtful; see the notes after them.", "values": {"surface_energy_J_per_m2": 1.31, "ionisation_energy_eV": 4.43, "electron_affinity_eV": 4.31, "ionisation_energy_hse06_eV": 4.82, "electron_affinity_hse06_eV": 4.07, "gap_at_face_eV": 0.12, "tensile_surface_stress_averaged_over_directions_N_per_m": 3.8, "outer_atoms_move_out_from_slab_middle_A": {"N": 0.03}}, "structure": {"origin_choice": 2, "cell": {"a": 4.238, "c": 8.628}, "sites": [["Mg", "4a", 0, 0.75, 0.125], ["Ti", "4b", 0, 0.25, 0.375], ["N", "8e", 0, 0.25, 0.1373]], "relaxed_in": "r²SCAN", "starting_structure": "a calculated one from the Alexandria database", "slab": {"atoms": 40, "thickness_A": 21.6, "surface_cell": {"a": 4.24, "b": 4.24, "gamma": 90.0}}}, "ground_state": {"method": "r²SCAN", "program": "dft", "energy_above_hull_meV_per_atom": 38, "magnetic_order": "none"}, "notes_on_the_results": {"notes": ["Relaxed in a learned potential, the crystal itself gains a little by distorting, which may have lowered this surface energy by up to 0.05 J/m².", "The remaining notes are on the crystal's structure and ground state.", "The crystal lies 38 meV per atom above another structure of this formula, one from the Materials Project in space group R-3m.", "In r²SCAN, a gap as narrow as this crystal's is often half the real one, or less."]}, "run_times": {"this_property": ["The learned potential PET-OMat, first guess at the structure, which DFT may not use (8 atoms): 8 s on 4 vCPUs (AMD EPYC).", "The learned potential PET-OMat, screening and relaxations of candidate slabs, 3 runs (at most 128 atoms): from 54 s (1 face) to 2.7 min (12 faces) on 16 vCPUs (AMD EPYC), summing to 4.5 min.", "r²SCAN relaxation in a fixed cell, 6 runs (cell with vacuum): from 12 s (24 atoms, 36 k-points, 5 steps) to 32 s (64 atoms, 18 k-points, 7 steps) on 16 vCPUs (AMD EPYC), summing to 2.1 min.", "r²SCAN single point, 5 runs (cell with vacuum): from 9 s (24 atoms, 49 k-points) to 33 s (64 atoms, 28 k-points) on 16 vCPUs (AMD EPYC), summing to 98 s.", "r²SCAN single point, 7 runs: from 8 s (8 atoms, 392 k-points) to 20 s (24 atoms, 49 k-points, cell with vacuum) on 4 vCPUs (AMD EPYC), summing to 86 s.", "r²SCAN single point with band energies, 3 runs (cell with vacuum): from 22 s (40 atoms, 49 k-points, bands at 39 k-points) to 54 s (64 atoms, 28 k-points, bands at 26 k-points) on 16 vCPUs (AMD EPYC), summing to 1.8 min.", "r²SCAN single point with band energies (8 atoms, 245 k-points, bands at 1 k-point): 5 s on 4 vCPUs (AMD EPYC).", "HSE06 single point (8 atoms, 245 k-points): 9 s on 16 vCPUs (AMD EPYC).", "HSE06 single point (8 atoms, 245 k-points): 17 s on 16 vCPUs (AMD EPYC).", "HSE06 single point with band energies (8 atoms, 245 k-points, bands at 3 k-points): 14 s on 16 vCPUs (AMD EPYC).", "HSE06 single point, 3 runs (cell with vacuum): from 29 s (24 atoms, 16 k-points) to 2.2 min (40 atoms, 8 k-points) on 16 vCPUs (AMD EPYC), summing to 3.3 min.", "Together these used 3.8 vCPU-hours.", "These runs were for 3 cuts of its faces together."]}}